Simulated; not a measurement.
{"material": "amorphous La₅₇Y₄₃ oxynitride with 30% N", "family": "amorphous high-κ oxides", "design": {"base": "La", "second": "Y", "second_percent": 43, "third": null, "third_percent": 0, "fourth": null, "fourth_percent": 0, "nitrogen": 30}, "nominal_atomic_percent": {"La": 24.74, "N": 16.98, "O": 39.62, "Y": 18.66}, "method": "One cell of this glass, which learned potentials quenched from the melt and DFT then relaxed. One cell's values scatter about the glass's. Springs kept the hot anions from pairing. So fast a quench leaves more disorder than a real glass has, and the composition may really crystallise or unmix. VASP then calculated the cells in r²SCAN+rVV10 at one k-point, without spin. A cell counts as relaxed if no force is over 0.15 eV/Å. A learned potential proposes how the ions follow a strain or a field, and directions in which it slides are pinned. That can leave one cell's modulus a fifth too high. The moduli are Voigt's averages, an upper bound. Neighbours are counted within 1.32 times the cation's usual distance to its three nearest anions, and their means are over the cations. The mean bond length averages each kind of bond's median. The formation energy is from the elements' crystals and molecules, whose runs had their own cutoff and k-meshes, with no correction. The electrons' responses are plain r²SCAN's. The spectrum is of independent electrons on a finer mesh, with the empty bands raised by HSE06's shift. Tauc's line is fitted where α is 30,000 to 200,000 per cm, and no gap is given where it ends well below the cells' lowest transitions. The index is at 633 nm, from ε∞ in a finite field, with that spectrum's dispersion.", "check_against_measurements": {"summary": "Against measurements on dense films and bulk glasses of oxides and oxynitrides, this method's mean error, and its root-mean-square error in a change, were: density 1% low and 5% (45 cases); Young's modulus 18% low and 21% (29 cases); index 1% high and 3% (34 cases); dielectric constant κ 3% low and 37% (76 cases); Tauc gap 13% low and 23% (31 cases, and 1 with no value). Over amorphous materials of all sorts, they were 1% high and 2% for 50 bond lengths, and 1% high and 13% for 53 coordination numbers. No formation energy or thermal conductivity was compared.", "properties": {"density": {"bar": "met", "least_change_taken_as_resolved": "12%"}, "Young's modulus": {"bar": "missed, with an error in a change of 21% (23% among films), against a bar of 11% and 64% for predicting no change", "least_change_taken_as_resolved": "26%"}, "refractive index": {"bar": "missed, with an error in a change of 4.1% among films, against a bar of 3.5% and 19% for predicting no change", "least_change_taken_as_resolved": "7%"}, "dielectric constant κ": {"bar": "missed, with an error in a change of 37% (45% among films), against a bar of 15% and 90% for predicting no change", "least_change_taken_as_resolved": "57%"}, "Tauc gap": {"bar": "missed, with an error in a change of 23%, against a bar of 9% and 39% for predicting no change", "least_change_taken_as_resolved": "26%"}, "mean bond length": {"bar": "missed, with an error in a change of 2.7% among films, against a bar of 2% and 22% for predicting no change", "least_change_taken_as_resolved": "4%"}, "mean coordination number": {"bar": "missed, with an error in a change of 13% (15% among films), against a bar of 10% and 69% for predicting no change", "least_change_taken_as_resolved": "17%"}}}, "known_limit": "In the comparison with measurements, five of nine films with much La or Zr had a calculated κ of 1.6 to 1.8 times the measured one, though two of LaLuO₃ had a third too little. So a rise in κ that comes from adding either may not be real.", "atoms_in_the_cell": {"La": 24, "N": 16, "O": 39, "Y": 18}, "density_g_per_cm3": 5.779, "youngs_modulus_gpa": 70.259, "mean_coordination": 5.524, "mean_bond_length_angstrom": 2.39, "formation_energy_ev_per_atom": -2.976, "bulk_modulus_gpa": 81.083, "shear_modulus_gpa": 25.915, "failures": [], "structure_from_the_learned_potential": {"cubic_cell_side_angstrom": 11.839, "positions_angstrom": {"La": [[7.8, 0.19, 3.139], [4.693, 2.082, 2.955], [10.943, 11.174, 8.965], [4.946, 3.379, 6.463], [11.227, 4.033, 7.013], [4.608, 0.967, 9.8], [10.975, 3.38, 2.543], [1.278, 6.224, 1.507], [10.316, 0.506, 0.664], [7.713, 5.912, 7.071], [2.003, 5.835, 9.225], [4.851, 5.937, 3.552], [2.157, 9.43, 9.702], [7.792, 11.28, 10.109], [3.065, 3.555, 0.215], [0.071, 2.681, 10.143], [10.205, 0.979, 5.823], [1.836, 1.446, 7.216], [9.025, 9.291, 6.312], [4.521, 7.63, 11.699], [5.408, 8.85, 8.003], [2.775, 9.124, 3.204], [8.087, 3.66, 4.393], [1.913, 11.673, 0.51]], "N": [[1.177, 8.194, 4.721], [9.446, 7.021, 0.192], [5.808, 10.503, 6.449], [0.452, 5.17, 3.399], [3.509, 4.018, 2.561], [0.611, 7.671, 10.223], [5.185, 2.75, 11.358], [3.135, 1.856, 4.7], [10.365, 4.311, 9.248], [3.632, 5.495, 10.89], [5.405, 10.891, 3.186], [3.11, 7.907, 8.19], [0.479, 6.158, 7.017], [9.696, 8.153, 4.203], [3.561, 10.003, 0.047], [11.518, 11.103, 5.053]], "O": [[9.641, 2.796, 0.641], [2.528, 10.88, 5.096], [6.871, 1.277, 8.961], [3.408, 5.055, 5.572], [5.629, 10.543, 9.722], [0.354, 2.42, 5.204], [8.365, 11.302, 5.17], [11.437, 1.494, 7.987], [6.602, 7.369, 3.083], [8.876, 11.251, 7.832], [9.571, 5.243, 5.8], [2.341, 1.565, 10.759], [6.111, 6.956, 9.903], [9.647, 10.78, 2.083], [4.164, 1.348, 7.553], [9.091, 4.964, 2.692], [0.447, 1.467, 1.851], [3.467, 7.187, 1.929], [0.306, 4.398, 0.108], [0.232, 8.253, 1.74], [6.96, 7.917, 6.339], [0.087, 10.876, 11.207], [1.466, 11.083, 8.171], [1.516, 3.488, 8.441], [8.802, 7.456, 8.469], [1.285, 10.758, 2.519], [9.487, 1.839, 3.717], [6.911, 2.562, 2.54], [6.386, 4.205, 8.173], [6.108, 1.677, 5.163], [11.06, 9.188, 7.579], [6.578, 8.793, 0.271], [7.282, 0.291, 0.515], [8.61, 2.561, 6.777], [9.429, 9.667, 10.466], [9.643, 1.131, 10.217], [7.796, 4.146, 10.797], [6.3, 4.836, 5.22], [4.246, 7.923, 4.794]], "Y": [[5.751, 4.763, 10.163], [8.462, 2.856, 8.95], [2.551, 7.026, 6.121], [7.279, 2.539, 0.424], [1.227, 0.56, 3.963], [6.113, 9.008, 4.55], [7.11, 0.443, 6.841], [8.655, 7.065, 2.452], [5.597, 10.561, 0.901], [11.151, 9.643, 3.294], [11.285, 6.615, 4.839], [7.999, 7.886, 10.626], [11.053, 8.661, 11.708], [0.962, 9.835, 6.249], [4.43, 11.788, 5.303], [9.835, 4.883, 11.453], [10.974, 7.229, 8.534], [2.07, 3.862, 4.332]]}}, "structure_relaxed_by_dft": {"cubic_cell_side_angstrom": 11.844, "positions_angstrom": {"La": [[7.821, 0.187, 3.15], [4.713, 2.083, 2.929], [10.956, 11.17, 8.973], [4.933, 3.376, 6.425], [11.265, 4.062, 7.019], [4.603, 0.946, 9.782], [10.996, 3.399, 2.531], [1.295, 6.237, 1.494], [10.317, 0.507, 0.681], [7.704, 5.892, 7.072], [1.994, 5.834, 9.258], [4.842, 5.952, 3.559], [2.195, 9.436, 9.7], [7.799, 11.285, 10.135], [3.062, 3.541, 0.236], [0.085, 2.674, 10.153], [10.196, 0.984, 5.834], [1.842, 1.433, 7.223], [9.014, 9.288, 6.339], [4.547, 7.633, 11.727], [5.429, 8.845, 7.995], [2.763, 9.135, 3.219], [8.095, 3.652, 4.385], [1.925, 11.691, 0.525]], "N": [[1.168, 8.214, 4.736], [9.459, 7.03, 0.168], [5.806, 10.494, 6.445], [0.462, 5.18, 3.381], [3.54, 4.03, 2.568], [0.617, 7.719, 10.234], [5.168, 2.69, 11.432], [3.133, 1.854, 4.692], [10.377, 4.323, 9.255], [3.621, 5.481, 10.928], [5.351, 10.879, 3.177], [3.143, 7.886, 8.216], [0.473, 6.183, 7.018], [9.687, 8.155, 4.214], [3.574, 10.018, 0.028], [11.51, 11.114, 5.089]], "O": [[9.655, 2.791, 0.626], [2.509, 10.901, 5.123], [6.883, 1.299, 9.007], [3.388, 5.052, 5.569], [5.645, 10.565, 9.681], [0.336, 2.422, 5.177], [8.337, 11.295, 5.186], [11.428, 1.504, 7.989], [6.605, 7.383, 3.043], [8.867, 11.264, 7.848], [9.571, 5.243, 5.811], [2.315, 1.555, 10.73], [6.142, 6.909, 9.95], [9.659, 10.753, 2.071], [4.19, 1.341, 7.538], [9.093, 4.983, 2.665], [0.489, 1.498, 1.839], [3.474, 7.216, 1.937], [0.285, 4.409, 0.111], [0.213, 8.235, 1.766], [6.953, 7.903, 6.324], [0.077, 10.903, 11.246], [1.484, 11.097, 8.181], [1.533, 3.5, 8.442], [8.799, 7.478, 8.448], [1.257, 10.772, 2.528], [9.496, 1.815, 3.694], [6.931, 2.561, 2.539], [6.3, 4.231, 8.16], [6.111, 1.656, 5.142], [11.061, 9.182, 7.577], [6.605, 8.85, 0.216], [7.321, 0.292, 0.543], [8.563, 2.546, 6.782], [9.453, 9.666, 10.446], [9.657, 1.124, 10.227], [7.788, 4.136, 10.785], [6.303, 4.823, 5.19], [4.242, 7.928, 4.811]], "Y": [[5.744, 4.746, 10.168], [8.507, 2.823, 8.966], [2.538, 7.017, 6.136], [7.298, 2.529, 0.427], [1.219, 0.565, 3.971], [6.119, 9.002, 4.545], [7.083, 0.445, 6.867], [8.668, 7.085, 2.439], [5.603, 10.585, 0.901], [11.145, 9.647, 3.321], [11.29, 6.622, 4.822], [8.021, 7.894, 10.605], [11.06, 8.691, 11.735], [0.961, 9.841, 6.266], [4.431, 11.785, 5.293], [9.832, 4.881, 11.467], [10.975, 7.233, 8.55], [2.077, 3.858, 4.307]]}}, "run_times": ["melt and quench on the learned potential PET-MAD-S 1.6 (with VASP's single points, to correct its pressure), 6 runs (97 to 99 atoms): 7,526 to 13,697 s each on 4 vCPUs (AMD EPYC).", "r²SCAN+rVV10 relaxation in VASP, 5 runs (97 to 99 atoms): 767 to 2,801 s each on 16 vCPUs (AMD EPYC).", "r²SCAN response to a field in VASP, 3 runs (97 to 99 atoms): 4,538 to 4,787 s each on 16 vCPUs (AMD EPYC).", "r²SCAN response to a field in VASP (again, by damped steps, as the Born charges had missed their sum rule) (99 atoms): 3,650 s on 16 vCPUs (Intel Xeon).", "r²SCAN+rVV10 force constants in VASP, 3 runs (97 to 99 atoms): 1,084 to 1,305 s each on 16 vCPUs (AMD EPYC).", "r²SCAN+rVV10 elastic constants in VASP, 5 runs (97 to 99 atoms): 1,630 to 2,642 s each on 16 vCPUs (AMD EPYC, Intel Xeon).", "HSE06 levels in VASP, 3 runs (97 to 99 atoms): 553 to 668 s each on 16 vCPUs (AMD EPYC).", "r²SCAN optical spectrum in VASP, 3 runs (97 to 99 atoms): 1,195 to 1,655 s each on 16 vCPUs (AMD EPYC, Intel Xeon)."]}